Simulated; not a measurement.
{"formula": "MoSe2", "space_group": "P6_3/mmc", "property": "point defect", "of": {"defect": "interstitial H"}, "method": {"name": "r²SCAN+rVV10 supercell at one k-point, searched from several starting structures in PBEsol, corrected for its size, and set against HSE06's band edges", "program": "VASP 6.6.1, with our DFT code for the band edges and the permittivity, and pydefect 0.10.1 for the correction", "known_error": "This sort of defect wasn't checked systematically, but donors' levels deeper than 0.1 eV were 0.4 eV from measured ones on average, and anion vacancies' 0.6 eV; formation energies were 0.5 eV off for Schottky and Frenkel pairs, nearly all in halides, and a like calculation of neutral oxygen vacancies was 0.8 eV off."}, "notes": ["Charges from +1 to −1 were calculated, in a supercell of 54 atoms whose images lie 9.9 Å apart. There, at one mean-value k-point, away from Γ, VASP relaxed twelve defect structures with PBEsol, and then, with r²SCAN+rVV10, the best at each charge that the defect held. A relaxation stops, often at its first step in the second functional, once it is predicted to gain under 4 meV more in the first or 8 meV in the second, and that gain is counted. One that runs out of steps may have up to 50 meV left. The size correction (after Kumagai and Oba) uses a static permittivity of 6.5 to 16.3 by axis.", "H₂ is taken as no richer than at 1000 K and 1 bar, and all else is at 0 K.", "Only the nearest neighbours are listed, so longer bonds may be left out.", "The remaining notes are on the crystal's structure and ground state.", "A real form can lie above another if it is made at high pressure or temperature. DFT can also misrank two forms, as r²SCAN puts rutile above anatase, and hcp Co above bcc."], "caution": "Some of these results are doubtful; see the notes after them.", "values": {"host_band_gap_eV": 1.48, "stable_charges": [1, 0], "transition_levels": [{"charges": "+1/0", "above_valence_band_eV": 0.99, "below_conduction_band_eV": 0.49}], "formation_energy_with_fermi_level_at_valence_band_top_eV": {"+1": 0.95, "0": 1.94, "-1": 3.42}, "formation_energy_with_fermi_level_in_mid_gap_eV": 1.69, "growth_for_these_energies": {"favours_the_defect": "most", "chemical_potentials_from_elements_at_0_K_eV": {"H": -0.71}, "in_equilibrium_with": ["H₂ gas at 1000 K and 1 bar"]}, "unpaired_electrons": {"+1": 0, "0": 1}, "capture_of_a_carrier": {"charge_before": 0, "captures": "hole", "zero_phonon_line_eV": 0.99, "relaxation_energy_eV": 0.14, "mean_phonon_energy_meV": 28, "huang_rhys_factor": 4.9, "classical_barrier_to_nonradiative_capture_eV": 1.31, "emission_peak_if_radiative_eV": 0.85, "emission_width_at_300_K_eV": 0.21}}, "structure": {"cell": {"a": 3.309, "c": 13.224}, "sites": [["Mo", "2b", 0, 0, 0.25], ["Se", "4f", "1/3", "2/3", 0.1248]], "relaxed_in": "r²SCAN+rVV10", "starting_structure": "a calculated one from the Materials Project"}, "ground_state": {"method": "r²SCAN+rVV10", "program": "our DFT code", "energy_above_hull_meV_per_atom": 6, "magnetic_order": "none"}, "notes_on_the_results": {"notes": ["The perfect crystal gains by a distortion that a defect or a carrier set off in another calculation, so it is probably unstable at 0 K, and these numbers are for the undistorted form.", "Aligned by the mean electrostatic potential, HSE06's valence-band top lies 0.22 eV below r²SCAN+rVV10's, and its conduction-band bottom 0.20 eV above r²SCAN+rVV10's, whose gap is 1.05 eV with the supercell's settings. Unless it is said below, a deep level stays put while those edges move, so its depth changes by that edge's shift.", "No negative state was found to be stable in the gap (though −1 misses by under 0.01 eV).", "At a charge of +1, it has 3 Mo at 1.87 to 1.94 Å. At a charge of 0, with one unpaired electron and 55% of the atoms' spin on one Mo, it has 3 Mo at 1.89 to 2.06 Å.", "At a charge of 0 the defect can capture a hole from the valence-band top, which frees 0.99 eV. The atoms then move, by 1.8 amu^½ Å in mass-weighted distance, and give 0.14 eV to phonons, so the emission peaks at 0.85 eV. By the forces that set off that motion, the phonons' mean energy is 28 meV, and so the Huang–Rhys factor is 4.9. That makes the band 0.15 eV wide at half its height in the cold, and 0.21 eV at 300 K. The two states' parabolas cross 1.3 eV up, which is the classical barrier to capture without light. Any error in HSE06's gap passes into these energies. Stiff modes rule the phonons' mean energy, so the Huang–Rhys factor is a lower bound. In our tests in GaN, this method's emission peaks were 0.15 to 0.9 eV too low.", "The remaining notes are on the crystal's structure and ground state.", "The crystal lies 6 meV per atom above another structure of this formula, one from the Materials Project in space group R3m.", "At its size, the gap in r²SCAN+rVV10 is typically 20 to 40% too narrow, by our tests, and can be under half the real one."]}, "run_times": {"this_property": ["Our DFT code, r²SCAN single point, 2 runs (6 atoms): 4 s (98 k-points) and 5 s (363 k-points) on 4 vCPUs (Intel Xeon).", "Our DFT code, r²SCAN single point with band energies, 4 runs (6 atoms): from 3 s (98 k-points, bands at 22 k-points) to 7 s (98 k-points, bands at 70 k-points) on 4 vCPUs, summing to 19 s.", "Our DFT code, HSE06 single point with band energies (6 atoms, 128 k-points, bands at 3 k-points): 32 s on 16 vCPUs (AMD EPYC).", "Our DFT code, r²SCAN DFPT Γ-point phonons, permittivity and Born charges with their ground state (6 atoms, 128 k-points, 128-point k-mesh for the density and further k-points of its own for the field's response): 53 s on 4 vCPUs (AMD EPYC).", "pydefect, finite-size charge corrections, 21 runs: 2 to 3 s each on 4 vCPUs, summing to 49 s.", "Its runs, timed or not, include those on the perfect crystal, and any on an element, but not those behind its hull of competing phases."]}}